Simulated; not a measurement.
{"formula": "Ti5InSb2", "space_group": "I4/mcm", "property": "electric field gradients and quadrupole couplings", "method": {"name": "r²SCAN", "program": "dft", "known_error": "In our tests on 74 crystals, 83 quadrupole couplings of various elements lay typically 10% from the measured ones, and within 25% four times in five, though small ones can be far off."}, "notes": ["The gradients are for atoms at rest. Vzz is the tensor's principal value of largest size. A coupling is the size of eQVzz/h, for the isotope's tabulated quadrupole moment Q (Stone, IAEA, INDC(NDS)-0833, 2021). A site's number counts its element's sites in the structure's order.", "Spin–orbit coupling is left out, which can move the gradients at and beside In and Sb. In our tests it moved some heavy elements' by next to nothing, and Bi's in Bi₂Se₃ by over half."], "caution": "Some of these results are doubtful; see the notes after them.", "structure": {"cell": {"a": 10.531, "c": 5.373}, "sites": [["Ti", "4b", 0, 0.5, 0.25], ["Ti", "16k", 0.078, 0.2298, 0], ["In", "4a", 0, 0, 0.25], ["Sb", "8h", 0.1635, 0.6635, 0]], "relaxed_in": "r²SCAN", "starting_structure": "a calculated one from the Open Quantum Materials Database"}, "values": {"sites": {"Ti1": {"Vzz_1e21_V_per_m2": -3.4, "asymmetry": 0.0, "isotope": "49Ti", "quadrupole_coupling_size_MHz": 20.3, "highest_NQR_line_MHz": 4.36}, "Ti2": {"Vzz_1e21_V_per_m2": -2.4, "asymmetry": 0.01, "isotope": "49Ti", "quadrupole_coupling_size_MHz": 14.3, "highest_NQR_line_MHz": 3.07}, "In": {"Vzz_1e21_V_per_m2": 3.97, "asymmetry": 0.0, "isotope": "115In", "quadrupole_coupling_size_MHz": 74.1, "highest_NQR_line_MHz": 12.4}, "Sb": {"Vzz_1e21_V_per_m2": 13.0, "asymmetry": 0.55, "Vzz_axis": "along c", "isotope": "121Sb", "quadrupole_coupling_size_MHz": 171, "highest_NQR_line_MHz": 48.7}}}, "ground_state": {"method": "r²SCAN", "program": "dft", "energy_above_hull_meV_per_atom": 0, "magnetic_order": "none"}, "notes_on_the_results": {"notes": ["By Löwdin's projections, Sb's p orbital along the axis of Vzz holds 1.25 electrons, and the two across it 1.30 each on average. These counts move charge from anions to cations, so they compare only between sites with like neighbours, and to about 0.03 electron. In our tests an imbalance of under 0.2 electron followed the gradient poorly.", "At Ti1, Ti2 and In, a coarser mesh of k-points may change the gradient by up to a quarter, or by 0.04 × 10²¹ V/m² where it is small."]}, "run_times": {"this_property": ["r²SCAN single point with electric field gradients (16 atoms, 648 k-points): 19 s on 16 vCPUs (AMD EPYC).", "r²SCAN single point with electric field gradients (16 atoms, 320 k-points): 31 s on 4 vCPUs (AMD EPYC).", "r²SCAN single point (16 atoms, 320 k-points): 46 s on 4 vCPUs (AMD EPYC).", "Together these used 10 vCPU-minutes."]}}